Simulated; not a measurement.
{"conductor": "WC (WC type)", "boundary": "(40-43) twin boundary", "disorientation_deg": 67, "series": ["The resistance of grain boundaries in WC (WC type): twins by 180° on planes through [1-210]", "The resistance of grain boundaries in WC (WC type): twins by 180° about the boundary's normal", "The resistance of the (40-43) twin boundary in WC type conductors"], "method": "Landauer transmission at zero bias between two semi-infinite perfect crystals, from plane-wave PAW DFT in our DFT code, in r²SCAN, PBEsol, LAK (the meta-GGA of Lebeda, Aschebrock and Kümmel) and PBEsol+SOC (with spin–orbit coupling), all on one structure. The junction's potential comes from a slab of 262 atoms, with about 25 Å or more of each crystal, k-points that span 57 Å or more, Fermi–Dirac occupations at 300 K and no search for lower electronic states. Each crystal's potential comes from a bulk run of its own. The plane waves fade out smoothly around 390 eV in r²SCAN, 390 eV in PBEsol, 570 eV in LAK and 390 eV in PBEsol+SOC. The conductance per area, G, is averaged over the electrons' energies at 300 K, with the atoms at rest, and is summed over 1,300 inequivalent k-points in r²SCAN, which the program refined. With G₁ and G₂ the perfect crystals' ballistic conductances, the specific resistance is 1/G − (1/G₁ + 1/G₂)/2, a formula that takes the arriving electrons' directions to be randomised. 1 fΩ m² is 10⁻¹⁵ Ω m². In r²SCAN, PBEsol, LAK and PBEsol+SOC we left out the program's second self-consistent run, at 300 K and on refined k-points.", "structure_found_by": "The clean boundary is flat, ordered and at 0 K. 1,408 trials on interatomic potentials, ranked by the learned potential PET-MAD, proposed its forms, at the crystal's own composition. r²SCAN relaxed the best in a periodic bicrystal, whose boundaries are about 12 Å apart, and this is the lowest that ended soundly, or the simplest that ties with it. It was then set between two perfect crystals at r²SCAN's lattice, which were held at the offset of that bicrystal's grains, and r²SCAN relaxed the 19 Å between them again, in a slab with about 7 Å or more of each.", "tests": "On 15 ordered grain boundaries in 11 conductors, 25 Å of each crystal in the slab changed the resistance by at most 0.5%. Relaxing a region about 10 Å thicker around each of those boundaries changed its resistance by at most 2%. As a second code, SIESTA with TBtrans repeated 200 of our smaller ordered boundaries in PBEsol, on the same structures and by the same formula. Of those, 95 had a guest, and 183 were drawn at random. It gave no result on 2 more. Our DFT code's whole resistance differed from SIESTA's by a median 1.3%, and by at most 20%.", "lab_check": "We found no usable measurement of the resistance of a boundary or fault in such a compound. On elemental metals' clean boundaries this method missed its lab check, as in earlier studies, since real polycrystals resisted up to several times as much.", "results": {"r²SCAN": {"specific_resistance_fOhm_m2": 5.25, "conductance_per_fOhm_m2": 0.1123, "perfect_crystal's_ballistic_conductance_per_fOhm_m2": 0.274, "percent_of_channels_reflected": 59.0, "program's_estimate_of_the_k_sum's_error_in_the_conductance_percent": 0.8}, "PBEsol": {"specific_resistance_fOhm_m2": 4.59, "conductance_per_fOhm_m2": 0.1275, "perfect_crystal's_ballistic_conductance_per_fOhm_m2": 0.307, "percent_of_channels_reflected": 58.4, "program's_estimate_of_the_k_sum's_error_in_the_conductance_percent": 0.6}, "LAK": {"specific_resistance_fOhm_m2": 7.0, "conductance_per_fOhm_m2": 0.08486, "perfect_crystal's_ballistic_conductance_per_fOhm_m2": 0.209, "percent_of_channels_reflected": 59.4, "program's_estimate_of_the_k_sum's_error_in_the_conductance_percent": 0.9}, "PBEsol+SOC": {"specific_resistance_fOhm_m2": 5.63, "conductance_per_fOhm_m2": 0.1084, "perfect_crystal's_ballistic_conductance_per_fOhm_m2": 0.278, "percent_of_channels_reflected": 61.0, "program's_estimate_of_the_k_sum's_error_in_the_conductance_percent": 0.9}}, "range_across_methods_as_percent_of_their_mean": 43.0, "resistivity_that_one_such_boundary_across_a_line_every_10_nm_would_add_uOhm_cm": {"r²SCAN": 52.5, "PBEsol": 45.9, "LAK": 70.0, "PBEsol+SOC": 56.3}, "copper_calculated_likewise": {"boundary": "Σ5 (210)[001] symmetric tilt boundary", "specific_resistance_fOhm_m2": {"r²SCAN": 0.142, "PBEsol": 0.14, "LAK": 0.146}, "this_boundary's_over_that": {"r²SCAN": 37, "PBEsol": 33, "LAK": 48}}, "the_boundary": {"about": "In r²SCAN, for the clean boundary in the periodic bicrystal. A bond joins unlike atoms within 2.75 Å. An atom is disturbed if its neighbours lie, as a root mean square, over a tenth of the shortest bond from their places in either grain.", "lattice_constants_A": [2.913, 2.913, 2.836], "energy_J_m2": 3.666, "excess_volume_A3_per_A2": 0.23, "repeat's_area_A2": 39.7, "the_boundary's_plane_is": "no mirror or glide plane", "disturbed_atoms_per_nm2": 40.3, "net_bonds_missing_per_nm2": 12.6, "shortest_distances_A": {"bicrystal": {"C–C": 1.48, "C–W": 2.1, "W–W": 2.62}, "bulk": {"C–C": 2.84, "C–W": 2.2, "W–W": 2.84}}}, "its_electrons": {"method": "r²SCAN", "percent_reflected_at_0.15_eV_below_the_Fermi_level_at_it_and_0.15_eV_above": [60, 58, 59], "least_and_most_Bader_charge_e": {"between_the_crystals": {"C": [-1.51, -0.95], "W": [1.17, 1.57]}, "in_the_lower_crystal": {"C": -1.49, "W": 1.49}}}, "structure": {"repeat_in_the_plane_A": [[2.9127, 0.0, 0.0], [-1.4563, 13.6354, 0.0]], "lower_crystal": {"fills_the_heights_below_A": 3.24, "vectors_A": [[-2.9127, 0.0, 0.0], [1.4563, -13.6354, 0.0], [-1.4563, 3.7588, 0.5246]], "atoms_A": [["W", -0.728, 9.624, 6.169], ["C", -2.184, 8.912, 7.655]]}, "atoms_between_A": [["C", 0.728, 6.108, 3.456], ["W", 2.184, 4.461, 3.548], ["C", -0.728, 9.872, 3.975], ["W", 0.728, 8.22, 4.063], ["C", 2.184, -0.002, 4.512], ["W", -0.728, 11.987, 4.593], ["C", 0.728, 3.747, 5.043], ["W", 2.184, 2.105, 5.13], ["C", -0.728, 7.505, 5.54], ["W", 0.728, 5.855, 5.642], ["C", 0.728, 11.273, 6.073], ["W", -0.728, 9.627, 6.15], ["C", 0.728, 1.393, 6.625], ["W", 0.728, 13.383, 6.698], ["C", 2.184, 5.137, 7.143], ["W", 0.728, 3.5, 7.241], ["C", 0.728, 8.914, 7.618], ["W", -0.728, 7.257, 7.707], ["C", -0.728, 12.672, 8.206], ["W", 0.728, 11.044, 8.254], ["C", 2.184, 2.79, 8.744], ["W", 0.728, 1.122, 8.812], ["C", 0.728, 6.542, 9.198], ["W", 2.184, 4.909, 9.336], ["C", -0.728, 10.373, 9.698], ["W", 0.728, 8.667, 9.768], ["C", 2.184, 0.401, 10.257], ["W", -0.728, 12.42, 10.438], ["C", 0.728, 4.234, 10.858], ["W", 2.184, 2.459, 10.919], ["C", -0.728, 7.935, 11.136], ["W", 0.728, 6.416, 11.351], ["W", -0.728, 9.948, 11.832], ["C", 0.728, 11.625, 11.977], ["C", 0.728, 2.686, 12.616], ["W", 2.184, 4.367, 12.724], ["C", 0.728, 12.727, 12.96], ["W", 0.728, 0.666, 13.173], ["C", -0.728, 8.998, 13.765], ["W", 0.728, 10.554, 13.93], ["C", 0.728, 5.168, 14.14], ["W", -0.728, 6.828, 14.206], ["C", 2.184, 1.35, 14.671], ["W", 0.728, 3.029, 14.785], ["W", 0.728, 12.936, 15.321], ["C", -0.728, 11.319, 15.328], ["C", 0.728, 7.492, 15.721], ["W", -0.728, 9.158, 15.873], ["C", 2.184, 3.753, 16.257], ["W", 0.728, 5.413, 16.337], ["C", 0.728, 0.004, 16.812], ["W", 2.184, 1.648, 16.887], ["C", 0.728, 9.882, 17.361], ["W", -0.728, 11.527, 17.455], ["C", 2.184, 6.112, 17.836], ["W", 0.728, 7.758, 17.945], ["C", 0.728, 2.363, 18.372], ["W", 2.184, 4.01, 18.456], ["C", 0.728, 12.243, 18.926], ["W", 0.728, 0.255, 18.999], ["C", -0.728, 8.47, 19.433], ["W", 0.728, 10.12, 19.533], ["C", 0.728, 4.718, 19.947], ["W", 2.184, 6.364, 20.037], ["C", 2.184, 0.966, 20.482], ["W", 0.728, 2.612, 20.565], ["C", -0.728, 10.836, 21.013], ["W", 0.728, 12.486, 21.099], ["C", 0.728, 7.075, 21.527], ["W", -0.728, 8.723, 21.621]], "upper_crystal": {"fills_the_heights_above_A": 21.835, "vectors_A": [[2.9127, 0.0, 0.0], [-1.4563, 13.6354, 0.0], [1.4563, -3.7588, 0.5246]], "atoms_A": [["W", 2.184, 4.011, 18.469], ["C", 3.641, 4.724, 19.956]]}}, "run_times": ["r²SCAN relaxation between two leads, in our DFT code (122 atoms): 156 s on 32 vCPUs (AMD EPYC 9755).", "r²SCAN transmission in our DFT code (262 atoms): 345 s on one H100.", "PBEsol transmission in our DFT code (262 atoms): 341 s on one H100.", "LAK transmission in our DFT code (262 atoms): 466 s on one H100.", "PBEsol+SOC transmission in our DFT code (262 atoms): 2,361 s on one H100."]}